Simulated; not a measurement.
{"formula": "Cs5AuBi2", "space_group": "R-3m", "property": "orbital make-up of the electronic states", "method": {"name": "r²SCAN+rVV10, with Löwdin's projections of the states", "program": "our DFT code", "known_error": "In our tests on 61 crystals, our DFT code and VASP agreed within 0.05 eV on a centre and 1 point on a share nine times in ten, but another choice of orbitals often changes a share by 10 to 60% of itself, and typically moves a centre by 0.1 eV, or by 0.3 for an early metal's d and 0.7 for a metal's p."}, "notes": ["Our DFT code projects the states on free atoms' orbitals, made orthogonal by Löwdin's method, and our own script averages over energy, so counts and shares are approximate.", "A shell's centre is the mean energy of the middle 80% of its filled states, over all its element's atoms, and its marks are the means around their 10% and 90% points. Its count includes its share of the bonds, so a formally empty shell has one too.", "Energies are from the valence-band top, and states are counted down to −12 eV, or −17 for Cs 5p, Bi 6s and Bi 6p. A shell may have gaps between its marks, so its centre is a mean and needn't be a level. Weight in a distant band can pull a mark far out, and the centre too.", "The shares of the highest filled and the lowest empty state are means over any states that are degenerate with them. Those within 0.3 eV can differ, since a flatter band nearby can outweigh that state.", "The empty d shell of Cs isn't projected on, so the other atoms' shares take in part of that weight.", "These states are calculated without spin–orbit coupling, which would split Au 5d, Bi 6p and Cs 5p.", "The remaining notes are on the crystal's structure and ground state.", "Without spin–orbit coupling, the gap in r²SCAN+rVV10 of a compound of Pb, Bi or Po can be far wider than the real one, as it is in PbTe and Bi₂Te₃.", "With spin–orbit coupling a gap in r²SCAN+rVV10 is usually too narrow, so it needn't be nearer the real one than the gap without."], "caution": "Some of these results are doubtful; see the notes after them.", "structure": {"cell": {"a": 6.472, "c": 30.444}, "sites": [["Cs", "3a", 0, 0, 0], ["Cs", "6c", 0, 0, 0.1402], ["Cs", "6c", 0, 0, 0.2841], ["Au", "3b", 0, 0, 0.5], ["Bi", "6c", 0, 0, 0.4103]], "relaxed_in": "r²SCAN+rVV10", "starting_structure": "a calculated one from the Alexandria database"}, "values": {"filled_shells": {"Cs 5p": {"electrons_per_atom": 6.0, "centre_eV": -10.14, "lower_mark_eV": -10.8, "upper_mark_eV": -9.6}, "Au 5d": {"electrons_per_atom": 9.8, "centre_eV": -3.7, "lower_mark_eV": -4.0, "upper_mark_eV": -3.4}, "Bi 6s": {"electrons_per_atom": 1.8, "centre_eV": -9.69, "lower_mark_eV": -10.7, "upper_mark_eV": -8.3}, "Bi 6p": {"electrons_per_atom": 4.5, "centre_eV": -0.86, "lower_mark_eV": -3.0, "upper_mark_eV": -0.3}}, "shares_within_0.3_eV_of_the_valence_band_top_percent": {"Bi 6p": 80, "Au 5d": 6, "the rest": 14}, "shares_within_0.3_eV_of_the_conduction_band_bottom_percent": {"Bi 6s": 18, "Bi 6p": 10, "Au 5d": 4, "the rest": 68}, "shares_of_the_highest_filled_state_percent": {"Bi 6p": 87, "Au 5d": 6, "the rest": 7}, "shares_of_the_lowest_empty_state_percent": {"Bi 6s": 20, "Au 5d": 4, "Bi 6p": 4, "the rest": 72}}, "ground_state": {"method": "r²SCAN+rVV10", "program": "our DFT code", "energy_above_hull_meV_per_atom": 0, "magnetic_order": "none"}, "notes_on_the_results": {"notes": ["The highest energy at which Cs 5p holds most of the states is −9.31 eV, with no empty range between that and the next filled states.", "The rest of the states lies in shells that aren't named, such as most elements' outer s, or in no orbital, as between the atoms. At the conduction-band bottom it is so large that the named shells are a poor description. Most metals' empty p shells aren't projected on, so their neighbours' counts and shares take in part of that weight."]}, "run_times": {"this_property": ["Our DFT code, r²SCAN+rVV10 single point with density of states (8 atoms, 6×6×6 k-mesh, 10×10×10 k-mesh for the density of states): 29 s on 16 vCPUs (Intel Xeon)."]}}